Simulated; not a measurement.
{"formula": "Rb2CdU3S8", "space_group": "R3m", "property": "Bader charges", "method": {"name": "r²SCAN+rVV10, with Bader's analysis of the density", "program": "our DFT code", "known_error": "In our tests on over 100 crystals, our DFT code's and VASP's mean charges of an element differed by 0.01 e in the median, and by about 0.3 e at most, in perchlorates, where our DFT code's match a calculation with all the electrons."}, "notes": ["A Bader charge is not an oxidation state: in a salt it's usually smaller, and in an alloy it also counts how the atoms share the space.", "Our own script averages the atoms' charges, and gives any maximum of the density on a bond between two like atoms of a non-metal or metalloid to those atoms.", "The values leave out spin–orbit coupling.", "The remaining notes are on the crystal's structure and ground state.", "A partly filled 5f shell has several states in r²SCAN, and a calculation can end in one that is up to 0.1 eV per atom above the lowest, with another gap and another ranking of the magnetic orders.", "The ground state's moments on uranium are the spins alone, without the orbital moments that spin–orbit coupling brings. The real moments on uranium, and their order, may be quite different, or they may vanish.", "r²SCAN puts the filled 5f levels of uranium too high and the empty ones too low, so the real gap may be much wider than r²SCAN's.", "r²SCAN+rVV10 can choose the wrong magnetic order, or give one to a crystal that really has none."], "caution": "The crystal's structure or ground state is in some doubt; see the notes after the results.", "structure": {"cell": {"a": 7.997, "c": 24.281}, "sites": [["Rb", "3a", 0, 0, 0], ["Rb", "3a", 0, 0, 0.3499], ["Cd", "3a", 0, 0, 0.5105], ["U", "9b", 0.1653, 0.8347, 0.8315], ["S", "3a", 0, 0, 0.2215], ["S", "3a", 0, 0, 0.7722], ["S", "9b", 0.163, 0.837, 0.1064], ["S", "9b", 0.1728, 0.8272, 0.5602]], "relaxed_in": "r²SCAN+rVV10", "starting_structure": "a calculated one from the Alexandria database"}, "values": {"mean_charges_e": {"Rb": 0.85, "Cd": 1.03, "U": 2.11, "S": -1.13}, "mean_basin_volumes_Å3": {"Rb": 29.3, "Cd": 18.0, "U": 19.6, "S": 33.2}}, "ground_state": {"method": "r²SCAN+rVV10", "program": "our DFT code", "energy_above_hull_meV_per_atom": 51, "magnetic_order": "ferromagnetic", "kind_of_order_is_decided_in_this_method": false}, "notes_on_the_results": {"notes": ["The basins leave out 11% of the cell, where the density is under 0.001 electrons per bohr³.", "The remaining notes are on the crystal's structure and ground state.", "The magnetic order is undecided, since the lowest states are too close to rank with confidence."]}, "run_times": {"this_property": ["Our DFT code, r²SCAN+rVV10 single point with Bader charges (14 atoms, 98 k-points, spin-polarised): 2.8 min on 16 vCPUs (Intel Xeon)."]}}